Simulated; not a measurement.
{"formula": "InAsF6", "space_group": "R-3", "property": "effective masses", "method": {"name": "r²SCAN without spin–orbit coupling or phonons, as the bare bands' conductivity masses, averaged over each edge's carriers at 300 K", "program": "The DFT code and BoltzTraP2 26.3.1", "known_error": "We have no test on bands as narrow as its holes', whose masses depend strongly on the functional, and whose real carriers often hop as small polarons, while in our tests the electrons' masses of 12 semiconductors were 8% off HSE06's."}, "notes": ["A carrier's mass is the harmonic mean over directions.", "The distance to the next band is the least at one k-point, among the states within 0.1 eV of the edge.", "Coordinates of k are in the reciprocal axes of the conventional cell.", "The remaining notes are on the crystal's structure and ground state.", "The gap of a halide in r²SCAN is typically 25 to 35% too narrow, by our tests."], "structure": {"cell": {"a": 7.447, "c": 7.561}, "sites": [["In", "3a", 0, 0, 0], ["As", "3b", 0, 0, 0.5], ["F", "18f", 0.0593, 0.2128, 0.6344]], "relaxed_in": "r²SCAN", "starting_structure": "a calculated one from the Materials Project"}, "values": {"electron_mass_mₑ": 0.84, "electron_masses_by_direction_mₑ": {"in the ab plane": 0.74, "along c": 1.2}, "electron_density_of_states_mass_mₑ": 1.8, "effective_density_of_conduction_states_at_300_K_per_cm3": 6e+19, "conduction_bottom_at": "zone-boundary point k = (0.5, 0, 0.5)", "distance_to_the_next_conduction_band_eV": 2.1, "hole_mass_mₑ": 5.1, "hole_masses_by_direction_mₑ": {"in the ab plane": 5.0, "along c": 5.3}, "hole_density_of_states_mass_mₑ": 15, "effective_density_of_valence_states_at_300_K_per_cm3": 1.4e+21, "valence_top_at": "near k = (0.06, 0.61, 0.58)", "distance_to_the_next_valence_band_eV": 2.53}, "ground_state": {"method": "r²SCAN", "program": "dft", "energy_above_hull_meV_per_atom": 279, "magnetic_order": "none"}, "run_times": {"this_property": ["r²SCAN single point with band energies, 2 runs (8 atoms, 81 k-points): 4 s (bands at 1 k-point) and 7 s (bands at 96 k-points) on 4 vCPUs (AMD EPYC).", "r²SCAN single point with band energies, 4 runs (8 atoms, 81 k-points): from 6 s (bands at 320 k-points) to 9 s (bands at 295 k-points) on 16 vCPUs (AMD EPYC), summing to 29 s.", "BoltzTraP2, band interpolation and Boltzmann transport (8 atoms, 2 bands, 616 irreducible k-points): 8 s on 4 vCPUs (AMD EPYC).", "Together these used 9.0 vCPU-minutes."]}}